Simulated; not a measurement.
{"formula": "Ti4IrZn", "space_group": "C2/m", "property": "orbital make-up of the electronic states", "method": {"name": "r²SCAN, with Löwdin's projections of the states", "program": "our DFT code", "known_error": "In our tests on 61 crystals, our DFT code and VASP agreed within 0.05 eV on a centre and 1 point on a share nine times in ten, but another choice of orbitals often changes a share by 10 to 60% of itself, and typically moves a centre by 0.1 eV, or by 0.3 for an early metal's d and 0.7 for a metal's p."}, "notes": ["Our DFT code projects the states on free atoms' orbitals, made orthogonal by Löwdin's method, and our own script averages over energy, so counts and shares are approximate.", "A shell's centre is the mean energy of the middle 80% of its filled states, over all its element's atoms, and its marks are the means around their 10% and 90% points. Its count includes its share of the bonds, so a formally empty shell has one too.", "In our tests against measurement (in arXiv:1505.05245 and arXiv:2007.11150), r²SCAN put the d states of Zn and Cd 1.6 to 3.2 eV too high.", "Energies are from the Fermi level, and states are counted down to −12 eV, or −17 for Ti 3d and Zn 3d. A shell may have gaps between its marks, so its centre is a mean and needn't be a level. Weight in a distant band can pull a mark far out, and the centre too.", "Densities of states are of both spins, and are converged to about 5%, except beside narrow peaks and in dips. Those at the Fermi level are averaged over about 0.1 eV, so beside a steep edge they take in its tail.", "The rest of the states lies in shells that aren't named, such as most elements' outer s, or in no orbital, as between the atoms. Most metals' empty p shells aren't projected on, so their neighbours' counts and shares take in part of that weight.", "These states are calculated without spin–orbit coupling, which would split Ir 5d."], "structure": {"cell": {"a": 10.416, "b": 3.064, "c": 6.164, "beta": 107.33}, "sites": [["Ti", "4i", 0.3382, 0, 0.1655], ["Ti", "4i", 0.339, 0, 0.6738], ["Ir", "2a", 0, 0, 0], ["Zn", "2c", 0, 0, 0.5]], "relaxed_in": "r²SCAN", "starting_structure": "a calculated one from the Alexandria database"}, "values": {"filled_shells": {"Ti 3d": {"electrons_per_atom": 3.0, "centre_eV": -1.57, "lower_mark_eV": -4.2, "upper_mark_eV": -0.4}, "Ir 5d": {"electrons_per_atom": 8.0, "centre_eV": -3.68, "lower_mark_eV": -4.7, "upper_mark_eV": -2.1}, "Zn 3d": {"electrons_per_atom": 9.9, "centre_eV": -7.4, "lower_mark_eV": -7.6, "upper_mark_eV": -7.2}}, "states_at_the_fermi_level_per_eV_per_atom": 0.72, "mean_states_per_eV_per_atom_in_ranges_from_the_fermi_level": {"−1.5 to 0 eV": 1.01, "−0.3 to 0 eV": 0.65, "0 to 0.3 eV": 0.79, "0 to 1.5 eV": 1.21}, "shares_at_the_fermi_level_percent": {"Ti 3d": 68, "Ir 5d": 6, "Zn 3d": 1, "the rest": 25}, "states_at_the_fermi_level_per_eV_per_atom_of_its_element": {"Ti 3d": 0.74, "Ir 5d": 0.27, "Zn 3d": 0.022}}, "ground_state": {"method": "r²SCAN", "program": "our DFT code", "energy_above_hull_meV_per_atom": 31, "magnetic_order": "none"}, "notes_on_the_results": {"notes": ["Within 1.5 eV of the Fermi level the density of states, per eV and atom and averaged over about 0.1 eV, is highest (1.99) at +0.95 eV. Within 1.5 eV of the Fermi level it is lowest (0.42) at +0.50 eV."]}, "run_times": {"this_property": ["Our DFT code, r²SCAN single point with density of states (6 atoms, 864 k-points, 5,324-point k-mesh for the density of states): 76 s on 16 vCPUs (Intel Xeon)."]}}